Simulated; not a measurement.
{"formula": "NaTl4Cl5", "space_group": "C2/m", "property": "refractive index and optical absorption", "method": {"name": "r²SCAN+rVV10 by independent particles, moved to HSE06's gap, without excitons, local fields, phonons or spin–orbit coupling", "program": "dft", "known_error": "In our tests on 54 crystals with direct gaps over 1.2 eV, it missed the refractive index measured below the gap by 3% on average, while Abbe numbers were about a quarter too high, and absorption near the edge was often only half the measured."}, "notes": ["If p, d or f levels of Tl form a band edge, spin–orbit coupling mixes them, which can shrink the spread between polarisations.", "The onsets share the error of HSE06's gap. In our tests on ten halides of Tl or Pb, HSE06 without spin–orbit coupling missed the measured gap by 0.3 eV on average, either way.", "In our tests on five halides of Tl or Pb, HSE06's gap with the coupling was 0.4 to 1.0 eV narrower than the measured one.", "Coordinates of k are in the reciprocal axes of the conventional cell.", "The remaining notes are on the crystal's structure and ground state.", "Without spin–orbit coupling, the gap in r²SCAN+rVV10 of a halide of Tl or Pb is typically about 10% too narrow.", "With spin–orbit coupling a gap in r²SCAN+rVV10 is usually too narrow, so it needn't be nearer the real one than the gap without."], "caution": "Some of these results are doubtful; see the notes after them.", "values": {"refractive_index_at_long_wavelengths": 2.04, "electronic_permittivity": 4.16, "refractive_index_at_589_nm": 2.12, "refractive_index_at_589_nm_by_polarisation": {"along b": 2.11, "at 48° from c": 2.12, "at 17° from a": 2.14}, "birefringence_at_long_wavelengths": 0.03, "birefringence_at_589_nm": 0.03, "abbe_number": 17, "onset_of_direct_absorption_at_1_per_μm_eV": 3.47, "onset_above_band_gap_eV": 0.18, "onset_of_direct_absorption_at_10_per_μm_eV": 4.03, "direct_absorption_at_589_nm_per_μm": 0, "efficiency_of_an_ideal_solar_cell_0.5_μm_thick_by_direct_absorption_percent": 1.3}, "structure": {"cell": {"a": 14.832, "b": 4.268, "c": 10.869, "beta": 120.7}, "sites": [["Na", "2a", 0, 0, 0], ["Tl", "4i", 0.1982, 0, 0.8155], ["Tl", "4i", 0.3902, 0, 0.5981], ["Cl", "2c", 0, 0, 0.5], ["Cl", "4i", 0.1871, 0, 0.2623], ["Cl", "4i", 0.4242, 0, 0.0976]], "relaxed_in": "r²SCAN+rVV10", "starting_structure": "a calculated one, made by putting other elements into a structure from the Materials Project or the Crystallography Open Database and relaxing it with the learned potential PET-OMat"}, "ground_state": {"method": "r²SCAN+rVV10", "program": "dft", "energy_above_hull_meV_per_atom": 38, "magnetic_order": "none"}, "notes_on_the_results": {"notes": ["Every transition is moved up by 0.51 eV, which makes the least direct gap 3.44 eV, as in HSE06. The band gap in HSE06 is 3.29 eV, and without phonons nothing is absorbed between the two.", "The transition across r²SCAN+rVV10's least direct gap, at the zone-boundary point k = (0.5, 0.5, −0.5), is allowed: its Kane energy 2|p|²/m is 1.54 eV, as a mean over polarisations.", "Some polarisation reaches 1 per μm at 3.44 eV, and at 3.63 eV all of them do, a spread of 0.19 eV. The first polarisation lies along b and the last at 6° from a, 90° apart.", "Up to 10 eV, the mean ε₂, smoothed by 0.1 eV, has a peak of 7.2 at 6.3 eV.", "Spin–orbit coupling, which is left out, narrows the least direct gap by 0.20 eV, and may move the onsets by as much."]}, "run_times": {"this_property": ["HSE06 single point with band energies (10 atoms, 36 k-points, bands at 5 k-points): 27 s on 16 vCPUs (Intel Xeon).", "r²SCAN+rVV10 single point with independent-particle optics (10 atoms, 81 k-points, 101 bands, k·p interpolation between the k-points): 60 s on 4 vCPUs (Intel Xeon).", "r²SCAN+rVV10 single point with independent-particle optics (10 atoms, 81 k-points, 1 k-point for the optics, 23 empty bands): 32 s on 4 vCPUs (Intel Xeon).", "Together these used 13 vCPU-minutes."]}}